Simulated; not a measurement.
{"material": "HfO2 with Y on 6.25% of the cation sites and compensating vacancies on 1.56% of the O sites, as a (001) film at 0% biaxial strain", "wanted": "its permittivity, stiffness and piezoelectric constants", "series": ["Fluorite oxides with 2 Y on cation sites and 1 anion vacancy, in a cell of 32 formula units, as a (001) film at 0% strain: the host changes", "HfO2 with 2 X on cation sites and 1 anion vacancy, in a cell of 32 formula units, as a (001) film at 0% strain: the element X changes", "HfO2 with 2n Y on cation sites and n anion vacancies, in a cell of 32 formula units, as a (001) film at 0% strain: the number n changes", "HfO2 with 2 Y on cation sites and 1 anion vacancy, in a cell of 32 formula units, as a (001) film: the strain changes"], "method": "Plane-wave PAW DFT in our DFT code, at 0 K, in a neutral periodic cell of 32 formula units, Hf30Y2O63, with a smooth cutoff centred at 570 eV (510 in HSE06). Structures were searched with the learned potential PET-MAD, and relaxed on the forces of r²SCAN+rVV10. The cations are in one fixed quasi-random arrangement. Vacancies and guest anions are on the lowest sites that a search of each stress-free phase found. The search for the tetragonal phase leans against forms in which Hf and Zr lose their eighth bond, so such a form can lie lower. The film is a bulk cell with no surfaces, whose plane is held at this strain from the same composition's stress-free polar phase (positive is tensile). It can stretch and shear out of that plane. The other phases are clamped to that plane, each in the lowest of the orientations that fit it best. One that wasn't found may last in an orientation that fits less well. Values in r²SCAN, PBEsol and LDA are each relaxed again in that functional, on its own lattice. Gaps are between the last filled and the first empty level on four k-points that include Γ, after a search for lower electronic states, and HSE06's are on the r²SCAN+rVV10 structures. Optical permittivities and Born charges are by perturbation theory, on k-points that our DFT code refines. The ions' harmonic response, the stiffness and the Berry phases are by finite differences on the k-point (¼, ¼, ¼).", "definitions": "Permittivities are relative and at fixed strain, stiffnesses are at fixed field, and piezoelectric constants are the proper ones. All are those of one domain, with no part from moving walls, hopping defects or a change of phase. Axes 1, 2 and 3 are x, y and z, which lie along or near each cell's a, b and c. In the polar phase a is the long axis, and c points along the polarisation as counted from the fluorite structure. The tetragonal phase has a cell like the fluorite's, and its fourfold axis is that of its largest shift, which is usually a. d33f is along the normal of the film, with the plane across it clamped. A mean is a third of the trace. Stiffnesses are the slopes of the stress in the strained state, and C13 is that of σ3. The effective polar frequency is that at which one vibration with all the Born charges' strength would give the ions' part of the permittivity. The shifts are means along axis 3, for a field or a strain along it, and linearity is tested only there. Coordinations are Hoppe's effective ones.", "known_errors": ["Mean errors of r²SCAN+rVV10 against measurements at room temperature, with marks that were set beforehand: monoclinic and polar fluorites' static permittivity, 17% on 4 values (mark 25%); bulk yttria-stabilised zirconia's static permittivity, 21% on 4 values (mark 20%) and 44% on 1 change with doping, which misses; doped tetragonal and cubic films' static permittivity, 41% on 6 values (mark 25%), which misses; yttria-stabilised zirconia's optical permittivity, 9% on 1 value (mark 10%).", "For HfO2 and its alloys alone, the sizes were off by these amounts: static permittivity −31 to +145% (8 values).", "For ZrO2 and its alloys alone, the sizes were off by these amounts: static permittivity −11 to +27% (6 values); optical permittivity +9% (1 value).", "Laboratories differ by up to about half on these permittivities. Stiffnesses, piezoelectric constants, strained films and uncompensated vacancies weren't checked against measurements.", "Against denser k-meshes, in one or two doped cells, the semilocal permittivities, stiffnesses and e33 moved by 0.2% at most, and the shears' e by under 2%, but the one k-point splits tetragonal HfO2's two equal principal values by up to 6%.", "In 16 polar cells VASP, along our DFT code's patterns of shifts, differed on average by 2.9% in the ions' part of ε33, 3.7% in e33 and 0.6% in C33.", "In 3 doped hafnias, the standard deviation between two or three quasi-random arrangements was 0 to 2% in the monoclinic phase's mean static permittivity, 1 to 5% in the polar one's, 18 to 39% in the tetragonal one's and 7 to 43% in e33.", "In 5 doped zirconias, the standard deviation between two or three quasi-random arrangements was 0 to 1% in the monoclinic phase's mean static permittivity, 1 to 10% in the polar one's, 2 to 7% in the tetragonal one's and 3 to 32% in e33."], "doubts": ["Some of these results are doubtful; see the notes after them."], "phases": {"polar orthorhombic (Pca2₁)": {"mean_static_permittivity": {"r²SCAN+rVV10": 21.0, "r²SCAN": 21.7, "PBEsol": 22.3, "LDA": 21.2}, "static_permittivity_normal_to_the_film": {"r²SCAN+rVV10": 22.0, "r²SCAN": 22.7, "PBEsol": 23.0, "LDA": 21.7}, "static_permittivity_11_22_33": {"r²SCAN+rVV10": [18.6, 22.3, 22.0], "r²SCAN": [19.1, 23.2, 22.7], "PBEsol": [19.8, 24.1, 23.0], "LDA": [18.9, 22.9, 21.7]}, "mean_optical_permittivity": {"r²SCAN+rVV10": 4.67, "r²SCAN": 4.64, "PBEsol": 5.06, "LDA": 5.09}, "e33_C_per_m2": {"r²SCAN+rVV10": -1.34, "r²SCAN": -1.21, "PBEsol": -1.26, "LDA": -1.4}, "e31_C_per_m2": {"r²SCAN+rVV10": -1.34, "r²SCAN": -1.6, "PBEsol": -1.3, "LDA": -1.02}, "e32_C_per_m2": {"r²SCAN+rVV10": -1.38, "r²SCAN": -1.38, "PBEsol": -1.32, "LDA": -1.3}, "e15_C_per_m2": {"r²SCAN+rVV10": -0.19, "r²SCAN": -0.26, "PBEsol": -0.19, "LDA": -0.11}, "e24_C_per_m2": {"r²SCAN+rVV10": 0.6, "r²SCAN": 0.59, "PBEsol": 0.65, "LDA": 0.68}, "d33f_pm_per_V": {"r²SCAN+rVV10": -3.42, "r²SCAN": -3.08, "PBEsol": -3.35, "LDA": -3.59}, "C11_C22_C33_GPa": {"r²SCAN+rVV10": [388, 398, 393], "r²SCAN": [366, 396, 395], "PBEsol": [371, 381, 377], "LDA": [407, 400, 391]}, "C23_C13_C12_GPa": {"r²SCAN+rVV10": [131, 119, 153], "r²SCAN": [129, 110, 143], "PBEsol": [128, 117, 148], "LDA": [137, 134, 167]}, "C44_C55_C66_GPa": {"r²SCAN+rVV10": [92, 87, 125], "r²SCAN": [90, 81, 121], "PBEsol": [85, 81, 118], "LDA": [90, 89, 128]}, "gap_eV": {"r²SCAN+rVV10": 3.82, "r²SCAN": 3.91, "PBEsol": 3.43, "LDA": 3.38, "HSE06": 4.94}, "lattice_constants_A": {"r²SCAN+rVV10": [5.245, 5.034, 5.073], "r²SCAN": [5.261, 5.046, 5.089], "PBEsol": [5.241, 5.033, 5.071], "LDA": [5.194, 4.993, 5.026]}, "what_explains_them_in_r²SCAN+rVV10": {"angles_deg": [89.7, 89.9, 90.0], "volume_per_cation_site_A3": 33.49, "density_g_per_cm3": 10.136, "by_element": {"Y": {"coordination": 6.4, "bond_A": 2.254, "bader_charge_e": 2.24, "mean_born_charge_e": 3.96, "shift_against_O_pm_per_MV_per_cm": 0.91, "shift_against_O_pm_per_percent_of_strain": -1.67}, "Hf": {"coordination": 6.7, "bond_A": 2.129, "bader_charge_e": 2.73, "mean_born_charge_e": 5.17, "shift_against_O_pm_per_MV_per_cm": 0.71, "shift_against_O_pm_per_percent_of_strain": -0.97}, "O": {"coordination": 3.4, "bond_A": 2.133, "bader_charge_e": -1.37, "mean_born_charge_e": -2.59}}, "mean_stress_in_the_plane_GPa": 0.1, "anions'_mean_polar_shift_A": 0.272, "vacancies'_and_guest_anions'_sites": [{"what": "anion vacancy", "bonded_sites": ["Hf", "Hf", "Y"], "nearest_dopant_A": 2.0}], "effective_polar_frequency_per_cm": 305, "ions'_part_of_the_permittivity_33": {"linear": 17.4, "between fields of ±1 MV/cm": 17.4}, "with_the_ions_clamped": {"e33_C_per_m2": 0.58, "C33_GPa": 444}, "ions'_part_of_e33_C_per_m2": {"linear": -1.92, "between strains of ±0.5%": -1.92}}}, "tetragonal (P4₂/nmc)": {"orientation": "It has its fourfold axis in the film's plane.", "mean_static_permittivity": {"r²SCAN+rVV10": 41.2, "r²SCAN": 30.3, "PBEsol": 30.3, "LDA": 32.9}, "static_permittivity_normal_to_the_film": {"r²SCAN+rVV10": 48.0, "r²SCAN": 33.1, "PBEsol": 32.1, "LDA": 37.0}, "static_permittivity's_principal_values": {"r²SCAN+rVV10": [21.0, 34.9, 67.6], "r²SCAN": [20.5, 29.4, 40.9], "PBEsol": [22.0, 29.6, 39.2], "LDA": [21.1, 32.9, 44.7]}, "mean_optical_permittivity": {"r²SCAN+rVV10": 4.66, "r²SCAN": 4.63, "PBEsol": 5.05, "LDA": 5.09}, "gap_eV": {"r²SCAN+rVV10": 4.91, "r²SCAN": 4.92, "PBEsol": 4.31, "LDA": 4.41, "HSE06": 6.05}, "lattice_constants_A": {"r²SCAN+rVV10": [5.245, 5.034, 5.081], "r²SCAN": [5.261, 5.046, 5.102], "PBEsol": [5.241, 5.033, 5.087], "LDA": [5.194, 4.993, 5.032]}, "share_of_Hf_and_Zr_with_eight_bonds_of_those_that_vacancies_allow": {"r²SCAN+rVV10": 0.3, "r²SCAN": 0.19, "PBEsol": 0.19, "LDA": 0.5}, "what_explains_them_in_r²SCAN+rVV10": {"angles_deg": [91.3, 89.0, 90.0], "volume_per_cation_site_A3": 33.52, "density_g_per_cm3": 10.124, "by_element": {"Y": {"coordination": 7.2, "bond_A": 2.308, "bader_charge_e": 2.26, "mean_born_charge_e": 3.96, "shift_against_O_pm_per_MV_per_cm": 3.08}, "Hf": {"coordination": 6.5, "bond_A": 2.127, "bader_charge_e": 2.73, "mean_born_charge_e": 5.19, "shift_against_O_pm_per_MV_per_cm": 3.31}, "O": {"coordination": 3.3, "bond_A": 2.136, "bader_charge_e": -1.37, "mean_born_charge_e": -2.6}}, "mean_stress_in_the_plane_GPa": 0.4, "anions'_mean_tetragonal_shift_along_a_b_c_A": [0.27, 0.0, 0.04], "vacancies'_and_guest_anions'_sites": [{"what": "anion vacancy", "bonded_sites": ["Hf", "Hf", "Hf", "Hf"], "nearest_dopant_A": 4.1}], "effective_polar_frequency_per_cm": 203, "ions'_part_of_the_permittivity_33": {"linear": 43.3, "between fields of ±1 MV/cm": 73.1}}}, "monoclinic (P2₁/c)": {"orientation": "It has its long axis (when stress-free) along the film's normal and its twofold axis in the film's plane.", "mean_static_permittivity": {"r²SCAN+rVV10": 17.1, "r²SCAN": 17.5, "PBEsol": 18.0, "LDA": 17.2}, "static_permittivity_normal_to_the_film": {"r²SCAN+rVV10": 14.7, "r²SCAN": 15.1, "PBEsol": 15.3, "LDA": 14.6}, "static_permittivity's_principal_values": {"r²SCAN+rVV10": [14.3, 18.3, 18.8], "r²SCAN": [14.7, 18.9, 19.1], "PBEsol": [15.0, 19.3, 19.8], "LDA": [14.3, 18.3, 19.1]}, "mean_optical_permittivity": {"r²SCAN+rVV10": 4.54, "r²SCAN": 4.51, "PBEsol": 4.91, "LDA": 4.94}, "gap_eV": {"r²SCAN+rVV10": 4.03, "r²SCAN": 4.12, "PBEsol": 3.62, "LDA": 3.55, "HSE06": 5.15}, "lattice_constants_A": {"r²SCAN+rVV10": [5.245, 5.034, 5.264], "r²SCAN": [5.261, 5.046, 5.295], "PBEsol": [5.241, 5.033, 5.277], "LDA": [5.194, 4.993, 5.23]}, "what_explains_them_in_r²SCAN+rVV10": {"angles_deg": [98.6, 90.0, 90.0], "volume_per_cation_site_A3": 34.36, "density_g_per_cm3": 9.878, "by_element": {"Y": {"coordination": 6.3, "bond_A": 2.234, "bader_charge_e": 2.23, "mean_born_charge_e": 3.92, "shift_against_O_pm_per_MV_per_cm": 0.46}, "Hf": {"coordination": 6.6, "bond_A": 2.124, "bader_charge_e": 2.72, "mean_born_charge_e": 5.1, "shift_against_O_pm_per_MV_per_cm": 0.41}, "O": {"coordination": 3.4, "bond_A": 2.128, "bader_charge_e": -1.36, "mean_born_charge_e": -2.55}}, "mean_stress_in_the_plane_GPa": -0.9, "vacancies'_and_guest_anions'_sites": [{"what": "anion vacancy", "bonded_sites": ["Hf", "Hf", "Y"], "nearest_dopant_A": 2.1}], "effective_polar_frequency_per_cm": 343, "ions'_part_of_the_permittivity_33": {"linear": 10.3, "between fields of ±1 MV/cm": 10.3}}}}, "r²SCAN+rVV10_structure_of_the_polar_phase": {"cell_A": [[10.489, 0.0, 0.0], [0.0, 10.069, 0.0], [0.01, 0.053, 10.146]], "fractional_positions": {"Y": "0.9881 0.9956 0.9969; 0.7654 0.4867 0.7429", "Hf": "0.9843 0.9907 0.5016; 0.0180 0.7555 0.7497; 0.0190 0.7583 0.2497; 0.9840 0.4906 0.9995; 0.9845 0.4907 0.4969; 0.0157 0.2584 0.7501; 0.0176 0.2607 0.2508; 0.7658 0.9870 0.7465; 0.7683 0.9949 0.2542; 0.7401 0.7686 0.0187; 0.7353 0.7597 0.4975; 0.7666 0.4912 0.2499; 0.7339 0.2579 0.0016; 0.7339 0.2554 0.4978; 0.4836 0.9920 0.9975; 0.4826 0.9938 0.4968; 0.4986 0.7643 0.7417; 0.5148 0.7588 0.2488; 0.4858 0.4899 0.0037; 0.4865 0.4876 0.5034; 0.5162 0.2554 0.7514; 0.5163 0.2588 0.2501; 0.2604 0.9927 0.7500; 0.2662 0.9918 0.2484; 0.2342 0.7565 0.9997; 0.2320 0.7577 0.4981; 0.2679 0.4879 0.7506; 0.2682 0.4914 0.2523; 0.2328 0.2618 0.0041; 0.2334 0.2576 0.5000", "O": "0.8574 0.8459 0.8727; 0.8827 0.8506 0.6253; 0.8690 0.8557 0.3776; 0.8783 0.8511 0.1338; 0.9330 0.5931 0.8232; 0.8228 0.5918 0.5546; 0.9365 0.5872 0.3125; 0.8123 0.5880 0.0615; 0.8734 0.3436 0.8784; 0.8851 0.3509 0.6209; 0.8660 0.3554 0.3744; 0.8834 0.3590 0.1271; 0.9301 0.0856 0.7993; 0.8118 0.0826 0.5631; 0.9347 0.0914 0.3216; 0.8112 0.0943 0.0788; 0.6153 0.8612 0.8745; 0.6281 0.8909 0.6250; 0.6151 0.8925 0.3757; 0.6320 0.9015 0.1273; 0.5823 0.6466 0.5942; 0.6847 0.6625 0.3180; 0.5718 0.6587 0.0704; 0.6140 0.3896 0.8777; 0.6281 0.3816 0.6199; 0.6179 0.3962 0.3738; 0.6336 0.3935 0.1264; 0.6787 0.1485 0.8268; 0.5663 0.1543 0.5719; 0.6807 0.1602 0.3215; 0.5618 0.1611 0.0699; 0.3624 0.8564 0.8721; 0.3783 0.8574 0.6198; 0.3654 0.8547 0.3718; 0.3871 0.8555 0.1213; 0.4473 0.5907 0.8247; 0.3258 0.5951 0.5760; 0.4359 0.5919 0.3260; 0.3208 0.5912 0.0737; 0.3676 0.3554 0.8759; 0.3833 0.3539 0.6263; 0.3691 0.3559 0.3776; 0.3824 0.3550 0.1275; 0.4331 0.0843 0.8167; 0.3155 0.0903 0.5701; 0.4336 0.0900 0.3194; 0.3174 0.0882 0.0672; 0.1204 0.8855 0.8687; 0.1326 0.8941 0.6220; 0.1165 0.8948 0.3749; 0.1406 0.8875 0.1283; 0.1882 0.6547 0.8198; 0.0704 0.6570 0.5705; 0.1842 0.6581 0.3223; 0.0654 0.6612 0.0679; 0.1190 0.3948 0.8760; 0.1355 0.3945 0.6264; 0.1190 0.3943 0.3757; 0.1350 0.4028 0.1270; 0.1796 0.1568 0.8264; 0.0671 0.1603 0.5684; 0.1858 0.1604 0.3206; 0.0713 0.1722 0.0775"}}, "notes_on_the_results": {"doubts": ["In every method the tetragonal cell has distorted with the cell's own period, and only 19 to 50% of the Hf and Zr that could have eight bonds keep them. That can halve its permittivity.", "The tetragonal phase's ions don't respond linearly to fields of ±1 MV/cm in r²SCAN+rVV10, so its linear values may hold only for much smaller ones."]}, "run_times": ["one phase's search with PET-MAD, and its r²SCAN+rVV10 relaxations in our DFT code, 3 runs (95 atoms): 756 to 1,658 s each on 4 vCPUs (AMD EPYC).", "one phase's search with PET-MAD, and its r²SCAN+rVV10 relaxations in our DFT code, 3 runs (95 atoms): 1,033 to 1,772 s each on 8 vCPUs (AMD EPYC).", "one phase's r²SCAN+rVV10 relaxations in our DFT code as a clamped film, with starts and steps from PET-MAD, 3 runs (95 atoms): 272 to 1,889 s each on 8 vCPUs (Intel Xeon).", "r²SCAN+rVV10 relaxations and responses to fields and strains, for 3 phases, in our DFT code (95 atoms): 3,874 s on 16 vCPUs (AMD EPYC).", "the phases relaxed again in r²SCAN, in our DFT code, with steps from PET-MAD (95 atoms): 264 s on 8 vCPUs (Intel Xeon).", "r²SCAN relaxations and responses to fields and strains, for 3 phases, in our DFT code (95 atoms): 4,016 s on 16 vCPUs (Intel Xeon).", "the phases relaxed again in PBEsol, in our DFT code, with steps from PET-MAD (95 atoms): 222 s on 8 vCPUs (Intel Xeon).", "PBEsol relaxations and responses to fields and strains, for 3 phases, in our DFT code (95 atoms): 1,361 s on 16 vCPUs (AMD EPYC).", "the phases relaxed again in LDA, in our DFT code, with steps from PET-MAD (95 atoms): 143 s on 8 vCPUs (Intel Xeon).", "LDA relaxations and responses to fields and strains, for 3 phases, in our DFT code (95 atoms): 2,924 s on 16 vCPUs (Intel Xeon).", "HSE06 single points in our DFT code, with a search for lower electronic states (95 atoms): 30 s on one H100."]}